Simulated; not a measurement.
{"formula": "Mg(HSeO3)2", "space_group": "P2_1/c", "property": "Bader charges", "method": {"name": "r²SCAN, with Bader's analysis of the density", "program": "our DFT code", "known_error": "In our tests on over 100 crystals, our DFT code's and VASP's mean charges of an element differed by 0.01 e in the median, and by about 0.3 e at most, in perchlorates, where our DFT code's match a calculation with all the electrons."}, "notes": ["A Bader charge is not an oxidation state: in a salt it's usually smaller, and in an alloy it also counts how the atoms share the space.", "Our own script averages the atoms' charges, and gives any maximum of the density on a bond between two like atoms of a non-metal or metalloid to those atoms.", "The remaining notes are on the crystal's structure and ground state.", "The gap in r²SCAN is typically 20 to 30% too narrow, by our tests."], "structure": {"cell": {"a": 5.575, "b": 5.259, "c": 10.552, "beta": 120.9}, "sites": [["Mg", "2a", 0, 0, 0], ["H", "4e", 0.2968, 0.0394, 0.5273], ["Se", "4e", 0.3226, 0.6824, 0.3348], ["O", "4e", 0.1745, 0.5753, 0.7202], ["O", "4e", 0.2572, 0.7527, 0.9714], ["O", "4e", 0.3141, 0.2165, 0.5677]], "relaxed_in": "r²SCAN", "starting_structure": "a calculated one from the Materials Project"}, "values": {"mean_charges_e": {"Mg": 1.78, "H": 0.65, "Se": 2.11, "O": -1.22}, "mean_basin_volumes_Å3": {"Mg": 4.7, "H": 1.5, "Se": 15.5, "O": 15.7}}, "ground_state": {"method": "r²SCAN", "program": "our DFT code", "energy_above_hull_meV_per_atom": 0, "magnetic_order": "none"}, "run_times": {"this_property": ["Our DFT code, r²SCAN single point with Bader charges (22 atoms, 150 k-points): 13 s on 16 vCPUs (AMD EPYC)."]}}